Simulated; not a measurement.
{"series": "Permittivity and gap: perovskite ATiO₃ with 4 Bi for A and 4 Sc for Ti in 8 formula units, with its cations in a quasi-random order, stress-free", "what_changes": "A", "about": "These values are gathered from the members' own records, and the series may have further members that aren't given here. A pair of members is compared in the methods that have both. The methods disagree on it if two put it in opposite orders, each by more than any stated margin, and it's otherwise too close to tell if one is within that margin. Signs are counted likewise. A percentage is null where the mean size is within the margin. Agreement between methods doesn't show that they're right.", "quantities": [{"quantity": "1000 over the mean static permittivity", "methods_and_checks": [{"for": ["Ba"], "about": "DFT in VASP at 0 K, in small ordered cells, from structures that the learned potential PET-MAD proposed. Each functional has its own relaxations. A ferroelectric cell's permittivity is that of one frozen domain. So a dopant or strain that makes it more polar can lower it here, and yet raise it at room temperature, by bringing the Curie point nearer. No such permittivity has a check against measurements. Of the checks against measurements that bear on such cells, r²SCAN+rVV10 passed 2 and missed 3, as the members' records say. It missed the check of changes with doping and alloying. A doped cell is one arrangement in one shape of cell, either of which can decide the sign of a change."}, {"for": ["Ca"], "about": "DFT in VASP at 0 K, in small ordered cells, from structures that the learned potential PET-MAD proposed. Each functional has its own relaxations. A ferroelectric cell's permittivity is that of one frozen domain. So a dopant or strain that makes it more polar can lower it here, and yet raise it at room temperature, by bringing the Curie point nearer. No such permittivity has a check against measurements. Of the checks against measurements that bear on such cells, r²SCAN+rVV10 passed 2 and missed 3, as the members' records say. It missed the check of changes with doping and alloying. A doped cell is one arrangement in one shape of cell, either of which can decide the sign of a change. Undoped CaTiO₃'s permittivity in r²SCAN+rVV10 is about 290 to 590 along its axes, against a measured 170 at room temperature (quoted by Železný and others)."}, {"for": ["Sr"], "about": "DFT in VASP at 0 K, in small ordered cells, from structures that the learned potential PET-MAD proposed. Each functional has its own relaxations. A ferroelectric cell's permittivity is that of one frozen domain. So a dopant or strain that makes it more polar can lower it here, and yet raise it at room temperature, by bringing the Curie point nearer. No such permittivity has a check against measurements. Of the checks against measurements that bear on such cells, r²SCAN+rVV10 passed 2 and missed 3, as the members' records say. It missed the check of changes with doping and alloying. A doped cell is one arrangement in one shape of cell, either of which can decide the sign of a change. Undoped SrTiO₃ is slightly ferroelectric here in r²SCAN+rVV10 and PBEsol, but not in the LDA, so a change that undoes this can raise its permittivity. The real crystal isn't polar even when cold, because of its ions' quantum motion, which is left out here."}], "members": [{"member": "Ba", "note": "As the cell repeats, its added Bi and Sc atoms form an endless network of sites under 4 Å apart. By formal charges, its ions' shifts give a polarisation in µC/cm² of 52 in r²SCAN+rVV10, 53 in PBEsol and 50.9 in the LDA. Its own record lists a doubt.", "r²SCAN+rVV10": 25.1, "PBEsol": 24.3, "LDA": 23.5}, {"member": "Ca", "note": "As the cell repeats, its added Bi and Sc atoms form an endless network of sites under 4 Å apart. By formal charges, its ions' shifts give a polarisation in µC/cm² of 47.8 in r²SCAN+rVV10, 53.7 in PBEsol and 48.3 in the LDA. Its own record lists a doubt.", "r²SCAN+rVV10": 19.9, "PBEsol": 22.5, "LDA": 20.3}, {"member": "Sr", "note": "As the cell repeats, its added Bi and Sc atoms form an endless network of sites under 4 Å apart. By formal charges, its ions' shifts give a polarisation in µC/cm² of 47.2 in r²SCAN+rVV10, 46.9 in PBEsol and 41.4 in the LDA. Its own record lists a doubt.", "r²SCAN+rVV10": 22.6, "PBEsol": 22.6, "LDA": 9.8}], "agreement": {"margin": 0.4, "all methods": {"on_each_member's_sign": {"agree": 3, "disagree": 0}, "on_each_pair's_order": {"agree": 2, "disagree": 1}}, "PBEsol against r²SCAN+rVV10": {"on_each_member's_sign": {"agree": 3, "disagree": 0}, "on_each_pair's_order": {"agree": 2, "disagree": 0, "too_close_to_tell": 1}, "mean_difference": 0.6, "mean_absolute_difference_as_percent_of_the_mean_size": 5.0, "mean_absolute_difference_in_changes_between_members_as_percent_of_their_mean_size": 65.4}, "LDA against r²SCAN+rVV10": {"on_each_member's_sign": {"agree": 3, "disagree": 0}, "on_each_pair's_order": {"agree": 2, "disagree": 1}, "mean_difference": -4.67, "mean_absolute_difference_as_percent_of_the_mean_size": 21.9, "mean_absolute_difference_in_changes_between_members_as_percent_of_their_mean_size": 253.8}}}, {"quantity": "the permittivity between fields of ±1 MV/cm along the most polarisable axis", "methods_and_checks": ["DFT in VASP at 0 K, in small ordered cells, from structures that the learned potential PET-MAD proposed. Each functional has its own relaxations. Of the checks against measurements that bear on such cells, r²SCAN+rVV10 passed none and missed 1, as the members' records say. A doped cell is one arrangement in one shape of cell, either of which can decide the sign of a change."], "members": [{"member": "Ba", "note": "As the cell repeats, its added Bi and Sc atoms form an endless network of sites under 4 Å apart. Its own record lists a doubt.", "r²SCAN+rVV10": 48.0, "PBEsol": 50.5, "LDA": 53.5}, {"member": "Ca", "note": "As the cell repeats, its added Bi and Sc atoms form an endless network of sites under 4 Å apart. Its own record lists a doubt.", "r²SCAN+rVV10": 50.0, "PBEsol": 52.1, "LDA": 57.0}, {"member": "Sr", "note": "As the cell repeats, its added Bi and Sc atoms form an endless network of sites under 4 Å apart. Its own record lists a doubt.", "r²SCAN+rVV10": 60.4, "PBEsol": 54.0, "LDA": 66.6}], "agreement": {"margin": 1.6, "all methods": {"on_each_member's_sign": {"agree": 3, "disagree": 0}, "on_each_pair's_order": {"agree": 2, "disagree": 0, "too_close_to_tell": 1}}, "PBEsol against r²SCAN+rVV10": {"on_each_member's_sign": {"agree": 3, "disagree": 0}, "on_each_pair's_order": {"agree": 2, "disagree": 0, "too_close_to_tell": 1}, "mean_difference": -0.6, "mean_absolute_difference_as_percent_of_the_mean_size": 6.9, "mean_absolute_difference_in_changes_between_members_as_percent_of_their_mean_size": 71.8}, "LDA against r²SCAN+rVV10": {"on_each_member's_sign": {"agree": 3, "disagree": 0}, "on_each_pair's_order": {"agree": 3, "disagree": 0}, "mean_difference": 6.23, "mean_absolute_difference_as_percent_of_the_mean_size": 11.8, "mean_absolute_difference_in_changes_between_members_as_percent_of_their_mean_size": 12.1}}}, {"quantity": "the gap, in eV", "methods_and_checks": ["DFT in VASP at 0 K, in small ordered cells, from structures that the learned potential PET-MAD proposed. Each functional has its own relaxations, but for the hybrids and any G₀W₀, which are on the r²SCAN+rVV10 structures. Of the checks against measurements that bear on such cells, HSE06 passed 1 and missed none, as the members' records say. A doped cell is one arrangement in one shape of cell, either of which can decide the sign of a change."], "members": [{"member": "Ba", "note": "As the cell repeats, its added Bi and Sc atoms form an endless network of sites under 4 Å apart. Its own record lists a doubt.", "r²SCAN+rVV10": 3.47, "PBEsol": 3.09, "LDA": 3.04, "HSE06": 4.54, "dielectric-dependent hybrid": 4.65}, {"member": "Ca", "note": "As the cell repeats, its added Bi and Sc atoms form an endless network of sites under 4 Å apart. Its own record lists a doubt.", "r²SCAN+rVV10": 2.94, "PBEsol": 2.6, "LDA": 2.46, "HSE06": 3.91, "dielectric-dependent hybrid": 3.98}, {"member": "Sr", "note": "As the cell repeats, its added Bi and Sc atoms form an endless network of sites under 4 Å apart. Its own record lists a doubt.", "r²SCAN+rVV10": 3.28, "PBEsol": 2.9, "LDA": 2.74, "HSE06": 4.28, "dielectric-dependent hybrid": 4.39}], "agreement": {"margin": 0.02, "all methods": {"on_each_member's_sign": {"agree": 3, "disagree": 0}, "on_each_pair's_order": {"agree": 3, "disagree": 0}}, "PBEsol against r²SCAN+rVV10": {"on_each_member's_sign": {"agree": 3, "disagree": 0}, "on_each_pair's_order": {"agree": 3, "disagree": 0}, "mean_difference": -0.367, "mean_absolute_difference_as_percent_of_the_mean_size": 11.4, "mean_absolute_difference_in_changes_between_members_as_percent_of_their_mean_size": 7.5}, "LDA against r²SCAN+rVV10": {"on_each_member's_sign": {"agree": 3, "disagree": 0}, "on_each_pair's_order": {"agree": 3, "disagree": 0}, "mean_difference": -0.483, "mean_absolute_difference_as_percent_of_the_mean_size": 15.0, "mean_absolute_difference_in_changes_between_members_as_percent_of_their_mean_size": 20.8}, "HSE06 against r²SCAN+rVV10": {"on_each_member's_sign": {"agree": 3, "disagree": 0}, "on_each_pair's_order": {"agree": 3, "disagree": 0}, "mean_difference": 1.01, "mean_absolute_difference_as_percent_of_the_mean_size": 31.4, "mean_absolute_difference_in_changes_between_members_as_percent_of_their_mean_size": 18.9}, "dielectric-dependent hybrid against r²SCAN+rVV10": {"on_each_member's_sign": {"agree": 3, "disagree": 0}, "on_each_pair's_order": {"agree": 3, "disagree": 0}, "mean_difference": 1.11, "mean_absolute_difference_as_percent_of_the_mean_size": 34.4, "mean_absolute_difference_in_changes_between_members_as_percent_of_their_mean_size": 26.4}}}]}